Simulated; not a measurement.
{"formula": "La5Ga2", "space_group": "Ibam", "property": "electric field gradients and quadrupole couplings", "method": {"name": "r²SCAN", "program": "dft", "known_error": "In our tests on 74 crystals, 83 quadrupole couplings of various elements lay typically 10% from the measured ones, and within 25% four times in five, though small ones can be far off."}, "notes": ["The gradients are for atoms at rest. Vzz is the tensor's principal value of largest size. A coupling is the size of eQVzz/h, for the isotope's tabulated quadrupole moment Q (Stone, IAEA, INDC(NDS)-0833, 2021). A site's number counts its element's sites in the structure's order."], "caution": "Some of these results are doubtful; see the notes after them.", "values": {"sites": {"La1": {"Vzz_1e21_V_per_m2": -6.35, "asymmetry": 1.0, "isotope": "139La", "quadrupole_coupling_size_MHz": 31.6, "highest_NQR_line_MHz": 6.06}, "La2": {"Vzz_1e21_V_per_m2": -13.8, "asymmetry": 0.96, "isotope": "139La", "quadrupole_coupling_size_MHz": 69.0, "highest_NQR_line_MHz": 13.3}, "La3": {"Vzz_1e21_V_per_m2": -14.3, "asymmetry": 0.33, "isotope": "139La", "quadrupole_coupling_size_MHz": 71.3, "highest_NQR_line_MHz": 15.1}, "Ga": {"Vzz_1e21_V_per_m2": 0.9, "asymmetry": 0.37, "Vzz_axis": "at 15° to its shortest bond (to La)", "isotope": "69Ga", "quadrupole_coupling_size_MHz": 3.73, "highest_NQR_line_MHz": 1.91}}}, "structure": {"cell": {"a": 8.146, "b": 15.286, "c": 6.831}, "sites": [["La", "4a", 0, 0, 0.25], ["La", "8g", 0, 0.2426, 0.25], ["La", "8j", 0.1573, 0.4235, 0], ["Ga", "8j", 0.2349, 0.6248, 0]], "relaxed_in": "r²SCAN", "starting_structure": "a calculated one from the Alexandria database"}, "ground_state": {"method": "r²SCAN", "program": "dft", "energy_above_hull_meV_per_atom": 40, "magnetic_order": "none"}, "notes_on_the_results": {"notes": ["By Löwdin's projections, Ga's p orbital along the axis of Vzz holds 0.77 electrons, and the two across it 0.79 each on average. These counts move charge from anions to cations, so they compare only between sites with like neighbours, and to about 0.03 electron. In our tests an imbalance of under 0.2 electron followed the gradient poorly.", "At La1, La2 and La3, a coarser mesh of k-points may change the gradient by up to a quarter, or by 0.04 × 10²¹ V/m² where it is small.", "Where the asymmetry is near 1, Vzz's sign and axis say little."]}, "run_times": {"this_property": ["r²SCAN single point with electric field gradients, 2 runs (14 atoms): 15 s (240 k-points) and 25 s (576 k-points) on 16 vCPUs (AMD EPYC).", "r²SCAN single point (14 atoms, 240 k-points): 20 s on 16 vCPUs (AMD EPYC).", "Together these used 16 vCPU-minutes."]}}